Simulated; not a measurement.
{"formula": "C4H6ClCuN10", "space_group": "P2/c", "property": "refractive index and optical absorption", "method": {"name": "r²SCAN+rVV10 by independent particles, moved to HSE06's gap, without excitons, local fields, phonons or spin–orbit coupling", "program": "dft", "known_error": "In our tests on 54 crystals with direct gaps over 1.2 eV, it missed the refractive index measured below the gap by 3% on average, while Abbe numbers were about a quarter too high, and absorption near the edge was often only half the measured."}, "notes": ["The onsets share the error of HSE06's gap. In our tests on 80 compounds of Cu or Ag, HSE06 missed the measured gap by 0.35 eV on average, and was usually too narrow.", "Coordinates of k are in the reciprocal axes of the conventional cell.", "The remaining notes are on the crystal's structure and ground state.", "r²SCAN+rVV10 puts Cu's and Ag's filled d levels too high, so such a compound's gap is typically 0.6 to 1.1 eV too narrow, and can close."], "caution": "Some of these results are doubtful; see the notes after them.", "structure": {"cell": {"a": 8.542, "b": 6.125, "c": 9.855, "beta": 107.14}, "sites": [["Cu", "2e", 0, 0.2097, 0.25], ["C", "4g", 0.1748, 0.0786, 0.9652], ["C", "4g", 0.3228, 0.4006, 0.0996], ["N", "4g", 0.0538, 0.0735, 0.0281], ["N", "4g", 0.189, 0.0409, 0.3561], ["N", "4g", 0.2987, 0.2221, 0.9991], ["N", "4g", 0.3225, 0.0341, 0.825], ["N", "4g", 0.3883, 0.1927, 0.9106], ["H", "4g", 0.2132, 0.4974, 0.5712], ["H", "4g", 0.3411, 0.3338, 0.2055], ["H", "4g", 0.4288, 0.494, 0.094], ["Cl", "2e", 0, 0.5667, 0.25]], "relaxed_in": "r²SCAN+rVV10", "starting_structure": "a measured one from the Crystallography Open Database"}, "values": {"refractive_index_at_long_wavelengths": 2.01, "electronic_permittivity": 4.05, "refractive_index_at_589_nm": 1.59, "refractive_index_at_589_nm_by_polarisation": {"along c": 1.45, "along b": 1.31, "perpendicular to the bc plane": 2.01}, "birefringence_at_long_wavelengths": 0.385, "birefringence_at_589_nm": 0.699, "abbe_number": null, "onset_of_direct_absorption_at_1_per_μm_eV": 1.56, "onset_above_band_gap_eV": 0.16, "onset_of_direct_absorption_at_10_per_μm_eV": 1.7, "direct_absorption_at_589_nm_per_μm": 28, "efficiency_of_an_ideal_solar_cell_0.5_μm_thick_by_direct_absorption_percent": 21.8}, "ground_state": {"method": "r²SCAN+rVV10", "program": "dft", "energy_above_hull_meV_per_atom": 385, "magnetic_order": "none"}, "notes_on_the_results": {"notes": ["Every transition is moved up by 0.95 eV, which makes the least direct gap 1.40 eV, as in HSE06. That is also its band gap.", "The transition across r²SCAN+rVV10's least direct gap, at the zone-boundary point k = (0.5, 0, 0), is forbidden or nearly so: its Kane energy 2|p|²/m is under 0.01 eV. The first transition at that point whose mean Kane energy is 1 eV or more lies 2.53 eV higher.", "Some polarisation reaches 1 per μm at 1.54 eV, and at 2.07 eV all of them do, a spread of 0.52 eV. The first polarisation lies along c and the last nearly perpendicular to the bc plane, 84° apart.", "Up to 8 eV, the mean ε₂, smoothed, has 5 peaks, of which the lowest in energy and the most prominent are 4.3 at 1.8 eV, 7.0 at 3.9 eV, 1.6 at 6.6 eV and 2.5 at 7.8 eV.", "Light of 589 nm lies above the direct gap, so the index there is the real part of a complex one, which we haven't tested and which can change fast with the wavelength. The mean index rises by 0.0117 from 656 to 486 nm, for an Abbe number of 45.3, which doesn't count, since the crystal absorbs at or near those wavelengths.", "The mean indices, the absorption, its onsets and the efficiency are from n and k averaged over the three principal polarisations, whose permittivities are the eigenvalues of the complex tensor. The electronic permittivity is the mean of those eigenvalues in the static limit, and so needn't be the mean index squared. At 589 nm the three polarisations have indices of 1.31, 1.45 and 2.01, and coefficients 4πk/λ of 7.1, 76 and 1.2 per μm. The onsets that are given for single polarisations are for linear ones, which needn't be these. Where the polarisations differ much, a real film or powder can be far from their mean, depending on its grains' size and orientation. For the second polarisation, ε₁ is negative, and a flat face would reflect 69% of the light, so the coefficient says how fast light dies away inside the crystal, and not how much of a beam is absorbed. Strong transitions at lower photon energies push at least one polarisation's ε₁ near or below zero there. Local fields and those transitions' lifetimes would move and weaken that resonance, so the values at this wavelength are only rough.", "Sunlight (AM1.5G) offers 32.9 mA/cm² above the band gap of 1.40 eV, of which a film 500 nm thick on a mirror, with no reflection at its front, absorbs 21.7. With only the radiative loss of a perfect absorber with that gap, a film's efficiency would be 21.8%. That is as uncertain as the absorption near the edge.", "At photon energies where a polarisation has a negative ε₁ and an ε₂ under 0.05, it reflects light and hardly absorbs it, so its k counts as zero in the absorption, the onsets and the efficiency.", "The shift exceeds the gap that it corrects, so the strength of the absorption near the edge is uncertain. Local fields would lower the index and the absorption most for light polarised perpendicular to its chains."]}, "run_times": {"this_property": ["HSE06 single point with band energies (44 atoms, 36 k-points, bands at 4 k-points): 64 s on 32 vCPUs (AMD EPYC).", "r²SCAN+rVV10 single point with independent-particle optics, 2 runs (44 atoms, 72 k-points): 39 s (1 k-point for the optics, 50 empty bands) and 6.6 min (114 empty bands) on 16 vCPUs (AMD EPYC).", "Together these used 2.5 vCPU-hours."]}}